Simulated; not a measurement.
{"formula": "KSbO2", "space_group": "C2/c", "property": "dielectric response", "method": {"name": "r²SCAN perturbation theory, at 0 K", "program": "dft", "known_error": "In our tests against measurements, in r²SCAN, electronic permittivities of main-group and closed-shell compounds were typically 4% too high (65 crystals), and static ones under 20 were 4% off (85, mostly measured at room temperature)."}, "notes": ["The indices and the reflectance, at normal incidence, hold well below the gap and above the vibrations, and the polarisability is by Clausius and Mossotti's relation. A single permittivity is a mean over directions, and the single index and the reflectance follow from the mean electronic permittivity. The principal indices are listed lowest first, and the birefringence is their spread.", "Tensors have x along a and y in the plane of a and b, and a Born tensor is that of the atom at its site's listed position, with a row for each direction of the field.", "The listed frequencies are harmonic, at Γ and transverse, with each degenerate set given once. Stability away from Γ wasn't calculated.", "The values leave out spin–orbit coupling.", "The remaining notes are on the crystal's structure and ground state.", "The gap in r²SCAN is typically 20 to 30% too narrow, by our tests."], "caution": "The crystal's structure or ground state is in some doubt; see the notes after the results.", "structure": {"cell": {"a": 7.879, "b": 8.325, "c": 5.598, "beta": 124.81}, "sites": [["K", "4e", 0, 0.1345, 0.25], ["Sb", "4e", 0, 0.5978, 0.25], ["O", "8f", 0.1811, 0.4488, 0.219]], "relaxed_in": "r²SCAN", "starting_structure": "a calculated one from the Materials Project"}, "values": {"static_permittivity": 10.0, "electronic_permittivity": 3.54, "ionic_permittivity": 6.47, "refractive_index": 1.88, "principal_refractive_indices": [1.791, 1.797, 2.047], "birefringence": 0.256, "reflectance_below_the_gap": 0.094, "electronic_polarisability_Å3_per_formula_unit": 8.25, "static_permittivity_tensor": [[8.74, 0, -4.52], [0, 6.92, 0], [-4.52, 0, 14.4]], "electronic_permittivity_tensor": [[3.47, 0, -0.44], [0, 3.23, 0], [-0.44, 0, 3.93]], "born_charges_e": [{"site": "K", "mean": 1.24, "tensor": [[1.25, 0, 0.12], [0, 1.21, 0], [0.14, 0, 1.27]]}, {"site": "Sb", "mean": 2.72, "tensor": [[2.39, 0, -1.21], [0, 1.88, 0], [-1.24, 0, 3.9]]}, {"site": "O", "mean": -1.98, "tensor": [[-1.82, 1.01, 0.54], [0.42, -1.54, -0.22], [0.55, -0.8, -2.58]]}], "infrared_active_frequencies_cm-1": [111, 112, 131, 175, 274, 321, 407, 537, 613], "permittivity_that_each_adds": [0.22, 0.92, 1.0, 0.2, 3.45, 0.14, 0.02, 0.38, 0.15], "other_optical_frequencies_cm-1": [67, 120, 122, 157, 176, 183, 211, 231, 419, 424, 575, 609], "highest_polar_longitudinal_frequency_cm-1": 657}, "ground_state": {"method": "r²SCAN", "program": "dft", "energy_above_hull_meV_per_atom": 0, "magnetic_order": "none"}, "notes_on_the_results": {"notes": ["Of the 6.47 that the ions add to the mean permittivity, 3.45 comes from the vibration at 274 cm⁻¹ (kinetic energy 85% O and 14% Sb), 1.00 from that at 131 cm⁻¹ (67% O and 28% K) and 0.92 from that at 112 cm⁻¹ (80% K and 15% Sb). The lowest vibration that adds 0.1 or more is at 111 cm⁻¹ (70% K and 23% Sb), and adds 0.22. The polar vibrations' mean frequency, weighted by what each adds and taken over inverse squares, is 178 cm⁻¹.", "The lowest optical vibration's kinetic energy is 74% Sb and 25% O, and the highest one's 90% O.", "The structure's symmetry forbids piezoelectricity.", "The remaining notes are on the crystal's structure and ground state.", "Learned potentials relaxed some other structures of this formula and put them higher, and DFT didn't calculate them, so one may still be lower."]}, "run_times": {"this_property": ["r²SCAN DFPT Γ-point phonons, permittivity and Born charges with their ground state (8 atoms, 100 k-points, further k-points of its own for the field's response): 21 s on 16 vCPUs (AMD EPYC)."]}}